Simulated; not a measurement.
{"formula": "ZrRuSb", "space_group": "F-43m", "property": "Bader charges", "method": {"name": "r²SCAN, with Bader's analysis of the density", "program": "our DFT code", "known_error": "In our tests on over 100 crystals, our DFT code's and VASP's mean charges of an element differed by 0.01 e in the median, and by about 0.3 e at most, in perchlorates, where our DFT code's match a calculation with all the electrons."}, "notes": ["A Bader charge is not an oxidation state: in a salt it's usually smaller, and in an alloy it also counts how the atoms share the space.", "Our own script averages the atoms' charges, and gives any maximum of the density on a bond between two like atoms of a non-metal or metalloid to those atoms.", "Electrons between the atoms, as in an electride, count as an atom's unless the density has a maximum there.", "The values leave out spin–orbit coupling."], "values": {"mean_charges_e": {"Zr": 1.58, "Ru": -1.24, "Sb": -0.34}, "mean_basin_volumes_Å3": {"Zr": 15.1, "Ru": 22.1, "Sb": 25.8}}, "structure": {"cell": {"a": 6.314}, "sites": [["Zr", "4a", 0, 0, 0], ["Ru", "4c", 0.25, 0.25, 0.25], ["Sb", "4b", 0.5, 0.5, 0.5]], "relaxed_in": "r²SCAN", "starting_structure": "a calculated one from the Materials Project"}, "ground_state": {"method": "r²SCAN", "program": "our DFT code", "energy_above_hull_meV_per_atom": 60, "magnetic_order": "none"}, "run_times": {"this_property": ["Our DFT code, r²SCAN single point with Bader charges (3 atoms, 15×15×15 k-mesh): 8 s on 4 vCPUs (AMD EPYC)."]}}